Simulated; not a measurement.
{"formula": "TiSnS3", "space_group": "Pnma", "property": "Bader charges", "method": {"name": "r²SCAN+rVV10, with Bader's analysis of the density", "program": "our DFT code", "known_error": "In our tests on over 100 crystals, our DFT code's and VASP's mean charges of an element differed by 0.01 e in the median, and by about 0.3 e at most, in perchlorates, where our DFT code's match a calculation with all the electrons."}, "notes": ["Sites are numbered by element in the order of the structure's list, and are given only where an element's atoms differ by 0.05 e or more.", "A Bader charge is not an oxidation state: in a salt it's usually smaller, and in an alloy it also counts how the atoms share the space.", "Our own script averages the atoms' charges, and gives any maximum of the density on a bond between two like atoms of a non-metal or metalloid to those atoms.", "The values leave out spin–orbit coupling."], "caution": "The crystal's structure or ground state is in some doubt; see the notes after the results.", "values": {"mean_charges_e": {"Ti": 1.87, "Sn": 1.12, "S": -1.0}, "charges_of_unlike_sites_e": {"S1": -1.03, "S2": -1.0, "S3": -0.96}, "mean_basin_volumes_Å3": {"Ti": 8.9, "Sn": 22.4, "S": 25.3}}, "structure": {"cell": {"a": 8.971, "b": 3.563, "c": 13.435}, "sites": [["Ti", "4c", 0.1566, 0.25, 0.0477], ["Sn", "4c", 0.0454, 0.25, 0.6714], ["S", "4c", 0.0139, 0.25, 0.8946], ["S", "4c", 0.1795, 0.25, 0.4915], ["S", "4c", 0.2581, 0.25, 0.2146]], "relaxed_in": "r²SCAN+rVV10", "starting_structure": "a calculated one from the Alexandria database"}, "ground_state": {"method": "r²SCAN+rVV10", "program": "our DFT code", "energy_above_hull_meV_per_atom": 0, "magnetic_order": "none"}, "notes_on_the_results": {"notes": ["The remaining notes are on the crystal's structure and ground state.", "In r²SCAN+rVV10, a gap as narrow as this crystal's is often half the real one, or less."]}, "run_times": {"this_property": ["Our DFT code, r²SCAN+rVV10 single point with Bader charges (20 atoms, 84 k-points): 15 s on 16 vCPUs (AMD EPYC)."]}}